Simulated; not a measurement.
{"formula": "C16H15NO3", "space_group": "P-1", "property": "relaxed structure and formation energy", "method": {"name": "r²SCAN+rVV10", "program": "dft", "known_error": "On molecular and organic crystals with hydrogen in our tests, none with a Hubbard U, it put 14 formation energies 0.1 eV per atom below their measured enthalpies, and made volumes 5% too small, on average. Its competing phases and elements may have used any of our builds. Put on one zero, their energies agreed within 0.13 meV per atom in nine of ten, but about one magnetic run in fifty ended in another state."}, "notes": ["The hull is built from a list of measured and predicted phases of these elements, in the same method. Most of those were relaxed by a learned potential and then loosely by DFT, which in a few left the potential's cell as it was.", "The formation energy leaves out zero-point energy, which matters with so much hydrogen.", "The cohesive energy is relative to free atoms, and not to free molecules.", "An organic compound can lie far above the hull and still keep, since its bonds change only over high barriers.", "The groups are judged by their atoms' distances, and leave out bonds to metals.", "A label such as C1 counts that element's sites, in the structure's order.", "The formation energy is relative to graphite, H₂ molecules, O₂ molecules and N₂ molecules.", "Our list of phases has no other structure of this formula, so none was compared.", "In a crystal of molecules, the gap in r²SCAN+rVV10 was typically 35 to 45% narrower than by G₀W₀ in our tests."], "caution": "Some of these results are doubtful; see the notes after them.", "values": {"formation_energy_eV_per_atom": -0.147, "energy_above_hull_meV_per_atom": 226, "cohesive_energy_eV_per_atom": 5.05, "band_gap_eV": 2.48, "gap_is_direct": true, "least_direct_gap_eV": 2.48, "density_g_per_cm3": 1.38, "volume_Å3_per_atom": 9.25, "magnetic_order": "none", "covalent_groups_of_non_metals_per_formula_unit": {"C16H15NO3": 1}, "dimensions_of_bonding": 0, "is_polar": false, "nearest_neighbours_Å": {"C–H": 1.08, "C–O": 1.21, "C–N": 1.28, "C–C": 1.39}, "neighbours": {"C1, C2, C3, C6, C9, C10, C12, C14 and C15": "1 H at 1.08 to 1.09 Å and 2 C at 1.39 to 1.40 Å (C–C–C 120 to 121°)", "C4 and C5": "3 H at 1.08 to 1.09 Å and 1 O at 1.43 to 1.44 Å", "C7": "3 C (2 at 1.40 and 1 at 1.47 Å)", "C8": "1 O at 1.36 Å and 2 C at 1.40 Å", "C11": "2 O at 1.21 and 1.33 Å (124° apart) and 1 C at 1.52 Å", "C13 and C16": "1 N at 1.28 to 1.41 Å and 2 C at 1.39 to 1.52 Å", "H1, H2, H3, H4, H5, H6, H7, H8, H9, H10, H11, H12, H13, H14 and H15": "1 C at 1.08 to 1.09 Å", "O1 and O3": "2 C at 1.33 to 1.44 Å (115 to 117° apart)", "O2": "1 C at 1.21 Å", "N": "2 C at 1.28 and 1.41 Å (120° apart)"}, "lowest_mixture_of_other_formulas": [{"formula": "C", "share_of_atoms": 0.414}, {"formula": "CH4", "space_group": "I-43m", "share_of_atoms": 0.214, "formation_energy_eV_per_atom": -0.258, "structure_is_from": "the Materials Project"}, {"formula": "NH3·H2O", "space_group": "Pbca", "share_of_atoms": 0.2, "formation_energy_eV_per_atom": -0.675}, {"formula": "H2O", "space_group": "R-3", "share_of_atoms": 0.171, "formation_energy_eV_per_atom": -1.067, "structure_is_from": "the Materials Project"}], "energy_above_that_mixture_meV_per_atom": 226}, "structure": {"cell": {"a": 8.843, "b": 8.097, "c": 10.167, "alpha": 81.59, "beta": 71.39, "gamma": 69.97}, "sites": [["C", "2i", 0.005, 0.3487, 0.2607], ["C", "2i", 0.0651, 0.1732, 0.2248], ["C", "2i", 0.1157, 0.4338, 0.2636], ["C", "2i", 0.1307, 0.1215, 0.5709], ["C", "2i", 0.179, 0.7675, 0.0184], ["C", "2i", 0.2365, 0.0829, 0.1931], ["C", "2i", 0.2889, 0.3446, 0.2293], ["C", "2i", 0.2759, 0.2013, 0.6989], ["C", "2i", 0.2797, 0.2419, 0.8265], ["C", "2i", 0.348, 0.1678, 0.1946], ["C", "2i", 0.4076, 0.6723, 0.8218], ["C", "2i", 0.3983, 0.3142, 0.8325], ["C", "2i", 0.4079, 0.4317, 0.2332], ["C", "2i", 0.4005, 0.2223, 0.5782], ["C", "2i", 0.4781, 0.7094, 0.4146], ["C", "2i", 0.4814, 0.6561, 0.2891], ["H", "2i", -0.0231, 0.1092, 0.2219], ["H", "2i", 0.0097, 0.1003, 0.5934], ["H", "2i", 0.07, 0.5695, 0.2925], ["H", "2i", 0.105, 0.6994, -0.0063], ["H", "2i", 0.1288, 0.5818, 0.7136], ["H", "2i", 0.1484, 0.9025, 0.9757], ["H", "2i", 0.131, 0.2394, 0.5032], ["H", "2i", 0.1583, 0.7633, 0.1297], ["H", "2i", 0.1869, 0.2193, 0.9209], ["H", "2i", 0.2317, 0.0078, 0.5202], ["H", "2i", 0.2849, -0.0543, 0.1673], ["H", "2i", 0.3834, 0.6913, 0.5089], ["H", "2i", 0.4, 0.3451, 0.932], ["H", "2i", 0.4047, 0.1862, 0.4784], ["H", "2i", 0.4812, 0.0945, 0.1698], ["O", "2i", 0.1468, 0.1448, 0.7018], ["O", "2i", 0.3198, 0.7458, 0.7472], ["O", "2i", 0.3557, 0.6759, 0.9601], ["N", "2i", 0.3607, 0.5793, 0.2899]], "relaxed_in": "r²SCAN+rVV10", "before_relaxation": {"source": "a measured one from the Crystallography Open Database", "space_group": "P-1", "cell": {"a": 9.023, "b": 9.128, "c": 10.301, "alpha": 78.99, "beta": 70.11, "gamma": 65.4}, "sites": [["C", "2i", 0.0128, 0.3625, 0.297], ["C", "2i", 0.0751, 0.203, 0.2738], ["C", "2i", 0.1223, 0.4366, 0.2872], ["C", "2i", 0.1716, 0.1161, 0.6191], ["C", "2i", 0.1744, 0.779, 0.0122], ["C", "2i", 0.2464, 0.1153, 0.2394], ["C", "2i", 0.2968, 0.3505, 0.2514], ["C", "2i", 0.3042, 0.215, 0.7281], ["C", "2i", 0.3056, 0.2588, 0.8491], ["C", "2i", 0.3574, 0.1888, 0.2275], ["C", "2i", 0.3968, 0.6715, 0.8125], ["C", "2i", 0.4135, 0.3314, 0.8456], ["C", "2i", 0.4143, 0.4285, 0.2432], ["C", "2i", 0.4176, 0.2395, 0.6041], ["C", "2i", 0.4715, 0.691, 0.3985], ["C", "2i", 0.4754, 0.64, 0.2788], ["H", "2i", 0.0006, 0.1536, 0.2814], ["H", "2i", 0.0768, 0.0837, 0.6422], ["H", "2i", 0.0785, 0.5451, 0.3047], ["H", "2i", 0.1022, 0.7315, 0.0022], ["H", "2i", 0.104, 0.5781, 0.6804], ["H", "2i", 0.1474, 0.8855, 0.9679], ["H", "2i", 0.1524, 0.212, 0.5589], ["H", "2i", 0.1567, 0.7853, 0.1086], ["H", "2i", 0.2332, 0.2389, 0.9333], ["H", "2i", 0.2738, 0.0313, 0.5732], ["H", "2i", 0.2885, 0.0063, 0.224], ["H", "2i", 0.3933, 0.6784, 0.4817], ["H", "2i", 0.412, 0.3618, 0.9274], ["H", "2i", 0.4191, 0.209, 0.5224], ["H", "2i", 0.4741, 0.1288, 0.2031], ["O", "2i", 0.1893, 0.1474, 0.7419], ["O", "2i", 0.3048, 0.7356, 0.741], ["O", "2i", 0.3507, 0.6807, 0.9487], ["N", "2i", 0.3597, 0.5676, 0.2883]]}}, "measured": ["The calculation began from the structure of COD 1514208 (Curto et al., Organic letters, 2014, doi:10.1021/ol500506t)."], "notes_on_the_results": {"notes": ["DFT reaches this structure both by itself and after a learned potential has taken the relaxation's first steps. No distortion of lower symmetry was looked for, except any that an order of spins or orbitals brings, so the crystal may be unstable against one.", "The crystal's relaxation moved far from the starting structure.", "Its volume ends 11% smaller and its cell's b ends 11% shorter than in the measured structure from which it began. The calculation leaves out thermal and zero-point expansion.", "The strongest bonds, judged by their lengths, form separate C₁₆H₁₅O₃N groups, and the shortest contact between those is H–H at 2.25 Å. Between atoms other than H it is O–O at 3.10 Å.", "No moments survive from a start with parallel spins.", "The band gap is direct, at the zone-boundary point k = (0, 0.5, 0.5). The valence bands are as high at the zone-boundary point k = (0, 0.5, 0), to within 0.01 eV. Here k is in the reciprocal axes of the conventional cell."]}, "run_times": {"relaxation_and_ground_state": ["The learned potential PET-MAD, first guess at the structure, which DFT may not use (70 atoms): 37 s on 4 vCPUs (Intel Xeon).", "r²SCAN+rVV10 single point, 2 runs (70 atoms, 18 k-points, spin-polarised): 19 to 21 s each on 16 vCPUs (AMD EPYC).", "r²SCAN+rVV10 relaxation, 5 runs (70 atoms): from 9 s (12 k-points, 2 steps) to 41 s (12 k-points, 15 steps) on 16 vCPUs, summing to 2.0 min.", "r²SCAN+rVV10 single point with band energies, 2 runs (70 atoms, 18 k-points): 15 s (bands at 38 k-points) and 29 s (bands at 97 k-points) on 16 vCPUs (AMD EPYC).", "Together these used 57 vCPU-minutes."]}}